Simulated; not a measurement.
{"formula": "Ca2LuSbO6", "space_group": "C2/m", "property": "effective masses", "method": {"name": "r²SCAN without spin–orbit coupling or phonons, as the bare bands' conductivity masses, averaged over each edge's carriers at 300 K", "program": "The DFT code and BoltzTraP2 26.3.1", "known_error": "In our tests against HSE06 with spin–orbit coupling, r²SCAN's mean masses were 8% off for the electrons of 12 semiconductors and 13% off for the holes of nine, which were mostly too light."}, "notes": ["A carrier's mass is the harmonic mean over directions.", "The distance to the next band is the least at one k-point, among the states within 0.1 eV of the edge.", "r²SCAN puts lutetium's filled 4f level too high, so it may form the valence top here or mix into it, where a real crystal's doesn't.", "Coordinates of k are in the reciprocal axes of the conventional cell.", "The remaining notes are on the crystal's structure and ground state.", "The gap in r²SCAN is typically 20 to 30% too narrow, by our tests.", "With spin–orbit coupling a gap in r²SCAN is usually too narrow, so it needn't be nearer the real one than the gap without."], "values": {"electron_mass_mₑ": 0.44, "electron_masses_by_direction_mₑ": {"along b": 0.41, "normal to the bc plane": 0.44, "along c": 0.48}, "electron_density_of_states_mass_mₑ": 0.43, "effective_density_of_conduction_states_at_300_K_per_cm3": 7.1e+18, "conduction_bottom_at": "Γ", "distance_to_the_next_conduction_band_eV": 1.49, "hole_mass_mₑ": 2.3, "hole_masses_by_direction_mₑ": {"at 15° from the normal to the bc plane": 1.8, "along b": 1.9, "at 15° from c": 4.8}, "hole_density_of_states_mass_mₑ": 2.9, "effective_density_of_valence_states_at_300_K_per_cm3": 1.2e+20, "valence_top_at": "zone-boundary point k = (1, 0, −0.5)", "distance_to_the_next_valence_band_eV": 0.07}, "structure": {"cell": {"a": 9.731, "b": 5.717, "c": 5.66, "beta": 124.58}, "sites": [["Ca", "4i", 0.2476, 0, 0.7235], ["Lu", "2a", 0, 0, 0], ["Sb", "2d", 0, 0.5, 0.5], ["O", "4i", 0.2654, 0, 0.1518], ["O", "8j", 0.0636, 0.2588, 0.328]], "relaxed_in": "r²SCAN", "starting_structure": "a calculated one from the Open Quantum Materials Database"}, "ground_state": {"method": "r²SCAN", "program": "dft", "energy_above_hull_meV_per_atom": 28, "magnetic_order": "none"}, "notes_on_the_results": {"notes": ["The remaining notes are on the crystal's structure and ground state.", "The crystal lies 28 meV per atom above another structure of this formula, one from our own calculations in space group P2_1/c."]}, "run_times": {"this_property": ["r²SCAN single point with band energies (10 atoms, 4×4×4 k-mesh, bands at 121 k-points): 35 s on 4 vCPUs (Intel Xeon).", "r²SCAN single point with band energies, 4 runs (10 atoms, 4×4×4 k-mesh): from 10 s (bands at 301 k-points) to 18 s (bands at 320 k-points) on 16 vCPUs (Intel Xeon), summing to 51 s.", "BoltzTraP2, band interpolation and Boltzmann transport (10 atoms, 5 bands, 641 irreducible k-points): 9 s on 4 vCPUs (AMD EPYC).", "Together these used 17 vCPU-minutes."]}}